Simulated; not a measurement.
{"formula": "GdTa7O19", "space_group": "P-6c2", "property": "a calculation that gave no result", "of": {"calculation": "a slab", "settings": {"faces": 3, "most_electrons": 3000, "hybrid_electrons": 1650, "states": true, "thickness": 12, "hybrid": true}, "face": "(1 0 -1 3)", "cut": "2 of 2"}, "method": {"name": "a slab, for the crystal as relaxed in r²SCAN", "program": "dft"}, "notes": ["The remaining notes are on the crystal's structure and ground state.", "In a wide-gap oxide of Ti, V, Nb, Ta, Mo or W, the gap in r²SCAN is typically 0 to 15% below the measured edge of absorption, by our tests.", "With spin–orbit coupling a gap in r²SCAN is usually too narrow, so it needn't be nearer the real one than the gap without.", "r²SCAN can choose the wrong magnetic order, or give one to a crystal that really has none."], "caution": "The crystal's structure or ground state is in some doubt; see the notes after the results.", "structure": {"cell": {"a": 6.219, "c": 19.933}, "sites": [["Gd", "2a", 0, 0, 0], ["Ta", "2c", "1/3", "2/3", 0], ["Ta", "12l", 0.0268, 0.3338, 0.1559], ["O", "4g", 0, 0, 0.1315], ["O", "4h", "1/3", "2/3", 0.1669], ["O", "6k", 0.044, 0.2899, 0.25], ["O", "12l", 0.0969, 0.3809, 0.0563], ["O", "12l", 0.4205, 0.0871, 0.6534]], "relaxed_in": "r²SCAN", "starting_structure": "a calculated one from the Materials Project"}, "ground_state": {"method": "r²SCAN", "program": "dft", "energy_above_hull_meV_per_atom": 0, "magnetic_order": "ferromagnetic", "kind_of_order_is_decided_in_this_method": false}, "notes_on_the_results": {"notes": ["The slab of (1 0 -1 3) gave no values. A run needed more time or memory than it was given.", "The remaining notes are on the crystal's structure and ground state.", "The magnetic order is undecided, since the lowest states are too close to rank with confidence.", "The ground state's band edges weren't searched for again with spin–orbit coupling, so its gap with that may be too wide."]}, "run_times": {"this_calculation": ["The learned potential PET-OMat, first guess at the structure, which DFT may not use (54 atoms): 9 s on 4 vCPUs (Intel Xeon).", "The learned potential PET-OMat, screening and relaxations of candidate slabs, 10 runs: from 11 s (at most 96 atoms) to 12 min (at most 200 atoms, 5 faces) on 16 vCPUs, summing to 39 min.", "r²SCAN single point, 14 runs (spin-polarised): from 48 s (54 atoms, 24 k-points) to 25 min (270 atoms, 4 k-points, cell with vacuum) on 16 vCPUs (AMD EPYC), summing to 2.4 h.", "r²SCAN single point, 6 runs (spin-polarised): from 5.3 min (54 atoms, 351 k-points) to 75 min (270 atoms, 27 k-points, cell with vacuum) on 32 vCPUs, summing to 3.0 h.", "r²SCAN single point, 4 runs (54 atoms, spin-polarised): from 1.7 min (20 k-points) to 10 min (40 k-points) on 4 vCPUs, summing to 18 min.", "r²SCAN relaxation in a fixed cell, 2 runs (3 k-points, spin-polarised, cell with vacuum, 8 steps): 3.0 min (108 atoms) and 6.3 min (162 atoms) on 16 vCPUs.", "r²SCAN single point with band energies, 2 runs (spin-polarised): 33 s (54 atoms, 32 k-points, bands at 1 k-point) and 7.8 min (162 atoms, 4 k-points, bands at 11 k-points, cell with vacuum) on 16 vCPUs (AMD EPYC).", "r²SCAN single point with band energies (54 atoms, 9 k-points, bands at 1 k-point, spin-polarised): 54 s on 4 vCPUs (AMD EPYC).", "HSE06 single point with band energies (54 atoms, 9 k-points, bands at 1 k-point, spin-polarised): 48 s on 32 vCPUs (AMD EPYC).", "HSE06 single point (108 atoms, 2 k-points, spin-polarised, cell with vacuum): 5.3 min on 16 vCPUs (AMD EPYC).", "r²SCAN single point, out of memory, 2 runs (270 atoms, 27 k-points, spin-polarised, cell with vacuum): 14 to 16 s each on 16 vCPUs.", "Together these used 153 vCPU-hours."]}}